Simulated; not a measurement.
{"formula": "RbBr·H2O", "space_group": "Pmma", "property": "spin–orbit splittings at the band edges", "method": {"name": "r²SCAN with spin–orbit coupling", "program": "dft", "known_error": "In our tests on 11 semiconductors with no atom heavier than tellurium, r²SCAN's split-off energies were typically 5% under the measured ones (in Carrier and Wei, arXiv:cond-mat/0403409), while its gaps are usually too narrow, and its spin splittings have had only one test against measurement (Sakano et al., arXiv:1205.3005)."}, "notes": ["The bands, and so the gap, were made self-consistent with spin–orbit coupling, with no atom moved.", "The crystal has an inversion, which with time reversal keeps every level twofold, so no band's spins are split.", "The remaining notes are on the crystal's structure and ground state.", "The gap in r²SCAN+rVV10 is typically 20 to 30% too narrow, by our tests."], "caution": "Some of these results are doubtful; see the notes after them.", "values": {"r²SCAN_gap_without_the_coupling_eV": 4.94, "r²SCAN_gap_with_the_coupling_eV": 4.83, "valence_top_at": "Γ", "conduction_bottom_at": "Γ", "valence_spin_splitting_meV": 0, "valence_spin_splitting_coefficient_α_eV_Å": 0, "conduction_spin_splitting_meV": 0, "conduction_spin_splitting_coefficient_α_eV_Å": 0}, "structure": {"cell": {"a": 8.595, "b": 4.774, "c": 5.466}, "sites": [["Rb", "2a", 0, 0, 0], ["O", "2e", 0.25, 0, 0.354], ["H", "4k", 0.25, 0.1609, 0.464], ["Br", "2f", 0.25, 0.5, 0.7754]], "relaxed_in": "r²SCAN+rVV10", "starting_structure": "a calculated one, made by putting other elements into a structure from the Materials Project or the Crystallography Open Database and relaxing it with the learned potential PET-OMat"}, "ground_state": {"method": "r²SCAN+rVV10", "program": "dft", "energy_above_hull_meV_per_atom": 35, "magnetic_order": "none"}, "notes_on_the_results": {"notes": ["Without the coupling, the valence edge at Γ has three levels within 144 meV. With it, the second pair of levels there lies 97 meV lower than the first, and the third 285 meV lower. The closest fit to one threefold level has a split-off energy of 213 meV. That doesn't count as a value, since without the coupling another level lies only 146 meV beyond them, and may be among those pairs.", "Without the coupling, the conduction edge isn't a threefold level that lies clear of the other bands, so it gets no split-off energy."]}, "run_times": {"this_property": ["r²SCAN single point, 2 runs (10 atoms): 8 s (48 k-points) and 15 s (180 k-points) on 4 vCPUs (Intel Xeon).", "r²SCAN single point with band energies, 2 runs (10 atoms, 48 k-points): 9 s (bands at 4 k-points) and 12 s (bands at 72 k-points) on 4 vCPUs (Intel Xeon).", "r²SCAN+SOC single point with band energies (10 atoms, 48 k-points, with a search for the band edges over many further k-points): 8 s on 16 vCPUs (Intel Xeon).", "Together these used 5.1 vCPU-minutes."]}}